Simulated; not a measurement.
{"formula": "Zn2As2O7", "space_group": "C2/c", "property": "point defect", "of": {"defect": "interstitial H"}, "method": {"name": "DD-RSH-CAM supercell at one k-point, with the atoms held where r²SCAN left them after a search in PBEsol, and corrected for its size", "program": "VASP 6.6.1, with our DFT code for the band gap and the permittivities, and pydefect 0.10.1 for the correction"}, "notes": ["Charges from +1 to −1 were calculated, in a supercell of 66 atoms whose images lie 8.4 Å apart. There, at one mean-value k-point, away from Γ, VASP relaxed twelve defect structures with PBEsol, and then, with r²SCAN, the best at each charge that the defect held. A relaxation stops, often at its first step in the second functional, once it is predicted to gain under 4 meV more in the first or 8 meV in the second, and that gain is counted. One that runs out of steps may have up to 50 meV left. The size correction (after Kumagai and Oba) uses a static permittivity of 8.3 to 11.3 by axis.", "VASP then ran DD-RSH-CAM on four of the defect's structures and on the perfect cell, with the atoms held. Those are the states that were stable in r²SCAN or might become so, and the hybrid hasn't tested any other charge. The valence-band top is the perfect cell's highest level, moved by r²SCAN's step from its k-point to the true top, and the gap of 6.4 eV is DD-RSH-CAM's by our DFT code. DD-RSH-CAM's share of exact exchange falls from 100% at short range to 29% at long range, which is the inverse of the crystal's electronic permittivity, and is half way between at 0.3 Å.", "Only its likeliest places were calculated, so a lower one may have been missed. Only the nearest neighbours are listed, so longer bonds may be left out.", "In our tests on nine oxides of Zn, Cd or main-group metals, DD-RSH-CAM's gap was always wider than the measured one, by 0.7 eV on average. So this gap may be too wide, and levels may lie nearer one edge or both than is given.", "The remaining notes are on the crystal's structure and ground state.", "The gap in r²SCAN is typically 20 to 30% too narrow, by our tests."], "caution": "Some of these results are doubtful; see the notes after them.", "values": {"host_band_gap_eV": 6.41, "stable_charges": [1, -1], "transition_levels": [{"charges": "+1/-1", "above_valence_band_eV": 5.32, "below_conduction_band_eV": 1.09}]}, "structure": {"cell": {"a": 20.171, "b": 8.422, "c": 9.659, "beta": 100.04}, "sites": [["Zn", "8f", 0.0158, 0.1853, 0.0377], ["Zn", "8f", 0.164, 0.3152, 0.1651], ["Zn", "8f", 0.1845, 0.3136, 0.7078], ["As", "8f", 0.0684, 0.4832, 0.8679], ["As", "8f", 0.0984, 0.0017, 0.3135], ["As", "8f", 0.2408, 0.0186, 0.539], ["O", "4e", 0, 0.5942, 0.25], ["O", "8f", 0.0315, 0.0123, 0.8956], ["O", "8f", 0.0517, 0.3473, 0.4411], ["O", "8f", 0.0861, 0.3337, 0.984], ["O", "8f", 0.0925, 0.1597, 0.2056], ["O", "8f", 0.1159, 0.1611, 0.7331], ["O", "8f", 0.1306, 0.4986, 0.7728], ["O", "8f", 0.1603, 0.0617, 0.4535], ["O", "8f", 0.2071, 0.4916, 0.5785], ["O", "8f", 0.2372, 0.1544, 0.1243], ["O", "8f", 0.2443, 0.3263, 0.3517]], "relaxed_in": "r²SCAN", "starting_structure": "a measured one from the Crystallography Open Database"}, "ground_state": {"method": "r²SCAN", "program": "our DFT code", "energy_above_hull_meV_per_atom": 0, "magnetic_order": "none"}, "notes_on_the_results": {"notes": ["As the Fermi level rises through the gap, the defect's charge goes from +1 to −1. (+1/−1) lies 5.32 eV above the valence-band top and 1.09 eV below the conduction-band bottom. It takes more than one electron at once (negative U), and there the charge 0 lies 0.21 eV higher.", "Counting from the valence-band top, the study from r²SCAN's energies, in HSE06's gap of 4.2 eV, has (+1/0) at 3.15 eV; (0/−1) unsettled at 3.81 eV. That puts (+1/0) 1.04 eV below HSE06's conduction-band bottom. That study's energy at a charge of 0 isn't plain r²SCAN's, whose self-interaction tends to spread a carrier. The trapped electron's energy is taken from its orbital, as calculated in the same structure without that carrier. Not all of that study's levels are settled.", "At a charge of +1, it has 1 O at 1.10 Å. At a charge of −1, it has 1 As at 1.49 Å, and one O atom has moved 1.8 Å away from it.", "At a charge of −1, DD-RSH-CAM leaves a force of 2.0 eV/Å, net of any in the perfect cell, on an atom, so that state might gain up to some tenths of an eV by relaxing. With self-interaction taken out, the study in r²SCAN traps an electron 1.04 eV from the conduction-band bottom, at a charge of 0. Methods can differ by half an eV or more on such a carrier, even on one structure.", "At a charge of −1 at least one starting structure didn't settle, or rearranged the whole cell, and is left out."], "on_the_method": {"known_error": "This sort of defect wasn't checked systematically, but donors' levels deeper than 0.1 eV were 0.4 eV from measured ones on average, and anion vacancies' 0.2 eV."}}, "run_times": {"this_property": ["Our DFT code, r²SCAN DFPT permittivity and Born charges with their ground state (66 atoms, 30 k-points, further k-points of its own for the field's response): 1.8 min on 16 vCPUs (AMD EPYC).", "Our DFT code, RPA@r²SCAN dielectric matrix at one q-point with its ground state (66 atoms, 1 k-point, 3,370 empty bands, 100 eV screening cutoff): 5.2 min on 16 vCPUs (AMD EPYC).", "Our DFT code, DD-RSH-CAM single point (66 atoms, 9 k-points): 4.8 min on 32 vCPUs (AMD EPYC).", "Our DFT code, DD-RSH-CAM's screened stand-in single point with band energies (66 atoms, 9 k-points, bands at 1 k-point): 6.2 min on 32 vCPUs (AMD EPYC).", "Our DFT code, r²SCAN single point (66 atoms, 15 k-points): 12 s on 16 vCPUs (AMD EPYC).", "Our DFT code, HSE06 single point with band energies (66 atoms, 9 k-points, bands at 1 k-point): 3.9 min on 32 vCPUs (AMD EPYC).", "Our DFT code, r²SCAN single point with band energies (66 atoms, 30 k-points, bands at 4 k-points): 25 s on 16 vCPUs (AMD EPYC).", "Our DFT code, r²SCAN DFPT Γ-point phonons, permittivity and Born charges with their ground state (66 atoms, 30 k-points, further k-points of its own for the field's response): 12 min on 16 vCPUs (AMD EPYC).", "pydefect, finite-size charge corrections, 21 runs: 2 to 5 s each on 4 vCPUs (AMD EPYC), summing to 53 s.", "Its runs, timed or not, include those on the perfect crystal, and the semilocal search for the defect's structures."]}}